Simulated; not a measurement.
{"formula": "BaPtTe", "space_group": "P6_3/mmc", "property": "band gap", "method": {"name": "HSE06, without phonons or spin–orbit coupling, but for the values that name the coupling", "program": "dft", "known_error": "In our tests HSE06 closed several narrow gaps, of up to 0.3 eV, and an optical one of 0.75 eV. A zero can also be false where the real crystal has a lower symmetry."}, "notes": ["The calculation keeps the crystal's symmetry, so it could miss a gap that needs orbitals or charges to order, or atoms to pair."], "structure": {"cell": {"a": 4.65, "c": 9.181}, "sites": [["Ba", "2a", 0, 0, 0], ["Pt", "2c", "1/3", "2/3", 0.25], ["Te", "2d", "1/3", "2/3", 0.75]], "relaxed_in": "r²SCAN+rVV10", "starting_structure": "a calculated one from the Alexandria database"}, "values": {"band_gap_eV": 0.0, "band_gap_with_spin_orbit_eV": 0.0}, "ground_state": {"method": "r²SCAN+rVV10", "program": "dft", "energy_above_hull_meV_per_atom": 122, "band_gap_eV": 0.0, "band_gap_with_spin_orbit_eV": 0.0, "magnetic_order": "none"}, "notes_on_the_results": {"notes": ["The valence and conduction bands overlap, by at least 0.20 eV.", "When HSE06 is made self-consistent with spin–orbit coupling, any gap is still under 0.05 eV."]}, "run_times": {"this_property": ["HSE06 single point with band energies (6 atoms, 108 k-points, bands at 5 k-points): 19 s on 16 vCPUs (AMD EPYC).", "HSE06 single point (6 atoms, 108 k-points): 15 s on 16 vCPUs (AMD EPYC).", "HSE06+SOC single point with band energies (6 atoms, 108 k-points, bands at 2 k-points): 2.8 min on 16 vCPUs (AMD EPYC).", "Together these used 53 vCPU-minutes."]}}